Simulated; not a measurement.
{"formula": "TaPdSe5", "space_group": "Cmcm", "property": "electric field gradients and quadrupole couplings", "method": {"name": "r²SCAN+rVV10", "program": "dft", "known_error": "In our tests on 74 crystals, 83 quadrupole couplings of various elements lay typically 10% from the measured ones, and within 25% four times in five, though small ones can be far off."}, "notes": ["The gradients are for atoms at rest. Vzz is the tensor's principal value of largest size. A coupling is the size of eQVzz/h, for the isotope's tabulated quadrupole moment Q (Stone, IAEA, INDC(NDS)-0833, 2021). A site's number counts its element's sites in the structure's order.", "Spin–orbit coupling is left out, which can move the gradients at and beside Ta. In our tests it moved some heavy elements' by next to nothing, and Bi's in Bi₂Se₃ by over half."], "caution": "Some of these results are doubtful; see the notes after them.", "structure": {"cell": {"a": 3.482, "b": 12.728, "c": 14.283}, "sites": [["Pd", "4a", 0, 0, 0], ["Ta", "4c", 0, 0.4939, 0.25], ["Se", "4c", 0, 0.8402, 0.25], ["Se", "8f", 0, 0.1021, 0.1493], ["Se", "8f", 0, 0.3915, 0.0826]], "relaxed_in": "r²SCAN+rVV10", "starting_structure": "a guess, made by putting other elements into a known structure and scaling its cell"}, "values": {"sites": {"Pd": {"Vzz_1e21_V_per_m2": null}, "Ta": {"Vzz_1e21_V_per_m2": -6.85, "asymmetry": 0.47, "Vzz_axis": "along c", "isotope": "181Ta", "quadrupole_coupling_size_MHz": 525, "highest_NQR_line_MHz": 110}, "Se1": {"Vzz_1e21_V_per_m2": -14.4, "asymmetry": 0.99}, "Se2": {"Vzz_1e21_V_per_m2": 16.5, "asymmetry": 0.1}, "Se3": {"Vzz_1e21_V_per_m2": -21.5, "asymmetry": 0.18}}}, "ground_state": {"method": "r²SCAN+rVV10", "program": "dft", "energy_above_hull_meV_per_atom": 10, "magnetic_order": "none"}, "notes_on_the_results": {"notes": ["In 10²¹ V/m², Vzz comes out as −1.62 (asymmetry 0.12) at Pd. That isn't given as a value, since it's what is left of large parts that cancel, on which our codes have disagreed.", "By Löwdin's projections, Ta's d orbitals hold 3.76 electrons, and dxy + dx²−y² − (dxz + dyz)/2 − dz² is −0.15, with z along the axis of Vzz. These counts move charge from anions to cations, so they compare only between sites with like neighbours, and to about 0.03 electron. A positive imbalance makes Vzz more positive, but uneven p orbitals, which aren't counted, often outweigh it.", "At Se1, Se2 and Se3, a coarser mesh of k-points may change the gradient by up to a quarter, or by 0.04 × 10²¹ V/m² where it is small.", "Where the asymmetry is near 1, Vzz's sign and axis say little."]}, "run_times": {"this_property": ["r²SCAN+rVV10 single point with electric field gradients, 2 runs (14 atoms): 15 s (324 k-points) and 41 s (648 k-points) on 16 vCPUs.", "r²SCAN+rVV10 single point (14 atoms, 324 k-points): 21 s on 16 vCPUs (AMD EPYC).", "Together these used 21 vCPU-minutes."]}}